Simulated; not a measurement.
{"formula": "Mg2Rh4In2B", "space_group": "I4/mmm", "property": "optical response and colour of a metal", "method": {"name": "r²SCAN", "program": "dft", "known_error": "In our tests on 21 metals, its reflectance near 633 nm missed the measured one by 4 percentage points in the median, but by 19 to 28 in copper, TiN and AuAl₂, and in an earlier test by 38 in VN."}, "notes": ["The spectrum is that of independent particles, without local fields or spin–orbit coupling. The free electrons' damping isn't calculated, but taken as 0.1 eV. The transitions between bands are smeared by 0.1 eV, and their lifetimes, which would smooth peaks and dips, are left out.", "A reflectance is a flat surface's at normal incidence, and the colour is that of its mirror reflection in daylight. They and ε are means over polarisations. The film is free-standing and has that mean ε, and the sunlight is AM1.5G. The sphere is far smaller than the wavelength, and a value for a range is a mean over photon energy.", "The lowest plasmon is taken as the first energy at which ε₁ rises through zero with an ε₂ under 2, or under 5 if that zero is sharp. The strongest peak of energy loss can lie far higher. Over 8 eV ε₁ often grazes zero, so the plasmon can be many eV wide, and another zero could have counted. Its energy hasn't been tested against measurement."], "structure": {"cell": {"a": 5.949, "c": 7.678}, "sites": [["Mg", "4e", 0, 0, 0.2971], ["Rh", "8h", 0.2404, 0.2404, 0], ["In", "4d", 0, 0.5, 0.25], ["B", "2a", 0, 0, 0]], "relaxed_in": "r²SCAN", "starting_structure": "a calculated one from the Alexandria database"}, "values": {"unscreened_plasma_energy_of_free_electrons_eV": 5.2, "least_unscreened_plasma_energy_over_polarisations_eV": 4.39, "polarisation_of_plasmon_and_onset": "along c", "lowest_plasmon_eV": 14.48, "interband_onset_eV": null, "reflectance_percent": {"450 nm": 43, "550 nm": 48, "633 nm": 51, "650 nm": 53}, "permittivity_at_633_nm": {"ε1": -1.7, "ε2": 13}, "interband_ε2": {"0.5 eV": 14, "0.75 eV": 14, "1 eV": 19, "1.25 eV": 20, "1.5 eV": 21, "2 eV": 12, "3 eV": 10, "5 eV": 8.1}, "plasmonic_quality_−ε1/ε2_at_633_nm": 0.14, "colour_CIELAB": {"L*": 75, "a*": -1, "b*": 5, "C*": 5}, "sunlight_absorbed_by_an_opaque_piece_percent": 44, "daylight_through_a_10_nm_film_percent": 33, "width_of_hyperbolic_range_eV": 0.0, "absorption_of_a_small_sphere_in_water_um2_per_um3": {"400 to 700 nm": 20, "700 to 1350 nm": 5.7}, "mean_interband_ε2_from_800_to_2500_nm": 18}, "ground_state": {"method": "r²SCAN", "program": "dft", "energy_above_hull_meV_per_atom": 44, "magnetic_order": "none"}, "notes_on_the_results": {"notes": ["The free electrons' plasma energy is 5.20 eV (4.4 across c and 6.5 along c). The plasmon is given for light polarised along c, where the crystal conducts best. That polarisation's ε₁ first rises through zero at 3.68 eV, but with an ε₂ of 7.8 that is too damped to count as a plasmon. The lowest zero that is sharp, or has little loss, is the plasmon at 14.48 eV.", "Up to 8 eV, the mean ε₂ of the transitions between bands has local peaks of 22 at 1.4 eV and 9.4 at 4.4 eV. For light polarised along c, the ε₂ of the transitions between bands is already over 1 at 0.3 eV, the lowest energy that is looked at, so no onset is given. A clear window, in which it stays under 1 just above the plasmon, is looked for only where the plasmon lies under 5 eV.", "At 633 nm, by axis, ε is 1.1 + 14i across c and −7.4 + 10i along c. Depending on the polarisation, it reflects 46% across c and 62% along c, a contrast of 16 points.", "The absorption of a small sphere of it in water has no strong, clear peak between 0.5 and 5 eV, but rises to 51 μm² per μm³ by 5 eV. The sphere's plasmon needs ε₁ near −3.5 and a small ε₂.", "From 3.94 eV to 5.86 eV, ε₁ is negative for one polarisation and positive for another, and that is the widest of several such stretches. But to count as hyperbolic it has to be larger in size than ε₂ in both, and no such range is 0.05 eV wide. Within that stretch it comes nearest at 4.32 eV, where ε is 4.7 + 10i across c and −1.8 + 7.6i along c."]}, "run_times": {"this_property": ["r²SCAN single point with independent-particle optics (9 atoms, 432 k-points, 122 bands, k·p interpolation between the k-points): 75 s on 4 vCPUs (AMD EPYC)."]}}